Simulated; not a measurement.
{"formula": "NbI5", "space_group": "P-1", "property": "the band gap in LAK, TASK, mTASK or HLE17, semilocal stand-ins for a hybrid", "method": {"name": "a meta-GGA made for gaps, starting from the crystal as relaxed in r²SCAN+rVV10", "program": "VASP 6.6.1", "settings": {"functional": "LAK"}, "run_in": "LAK", "in_general": "Each meta-GGA is self-consistent on the ground state's structure and magnetic order, without spin–orbit coupling. In our tests against measured gaps, mean errors for s–p semiconductors and wide-gap insulators were: TASK +0.1 and −0.5 eV, mTASK +0.4 and +0.5, LAK −0.2 and −2.4, HLE17 −0.3 and −1.7, and r²SCAN −0.6 and −2.5. All were low for oxides with empty d shells, and TASK averaged −0.7 in oxides and fluorides. VASP gives the levels, and our own scripts find the band edges. Any check in GPAW calls Libxc through a wrapper of our own for LAK and HLE17, and makes some of its PAW files afresh."}, "structure": {"cell": {"a": 7.031, "b": 7.623, "c": 10.353, "alpha": 108.98, "beta": 90.95, "gamma": 116.28}, "sites": [["Nb", "2i", 0.1069, 0.2231, 0.2236], ["I", "2i", 0.0759, 0.8129, 0.558], ["I", "2i", 0.1272, 0.6113, 0.85], ["I", "2i", 0.2479, 0.1897, 0.9542], ["I", "2i", 0.3167, 0.0052, 0.2507], ["I", "2i", 0.4606, 0.592, 0.3369]], "relaxed_in": "r²SCAN+rVV10", "starting_structure": "a measured one from the Crystallography Open Database"}, "values": {"band_gap_in_LAK_in_eV": 0.93, "excess_of_the_least_direct_gap_over_the_band_gap_in_LAK_in_eV": 0.12}, "notes_on_the_results": {"notes": ["Band gap in LAK, by VASP, on the structure that r²SCAN+rVV10 gave: 0.93 eV, indirect, from Γ to a point near k = (0.33, 0.14, −0.34). The least direct gap is 1.04 eV, at a point near k = (0.04, −0.02, 0.07). Here k is in the reciprocal axes of the conventional cell.", "Band gap in r²SCAN+rVV10 itself, by our DFT code in the ground state: 0.87 eV, indirect, from Γ to a point near k = (0.33, 0.14, −0.34)."]}, "run_times": {"this_calculation": ["VASP, LAK ground state and band-edge search (12 atoms, 48 k-points): 14 min on 16 vCPUs (AMD EPYC)."]}}